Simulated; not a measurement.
{"formula": "Li4SrBi2", "space_group": "R-3m", "property": "lattice thermal conductivity", "of": {"temperature_K": 300}, "method": {"name": "the phonons' Boltzmann equation with three-phonon, four-phonon and isotope scattering, and wave-like tunnelling between branches, on forces from r²SCAN", "program": "The DFT code, phono3py 4.13 and FourPhonon 1.3, with our own scripts for the force constants", "known_error": "In our test of r²SCAN near 300 K on 44 crystals that are bonded in three dimensions, it lay typically 13% above single crystals' measured values and 50% above polycrystals', and one in ten was off by a factor of 2."}, "notes": ["The crystal is taken as perfectly ordered, and any mixing of its elements on one kind of site, as in a solid solution, would usually lower the conductivity, and greatly if their masses differ widely.", "The conductivity is a mean over directions, for the perfect lattice as it is at 0 K, whether or not that survives to this temperature.", "The force constants were fitted to the forces in 114 randomly displaced supercells, with Born charges found by perturbation theory with r²SCAN.", "The strongest bonds set the cubic forces' share, which says little of a loosely held atom.", "The carriers' medians are weighted by the heat that each mode carries, and that of the free path needn't be the product of the other two. These medians follow whichever modes still carry the heat, so more scattering can raise them.", "Branches are counted from the lowest at each wavevector.", "The phonons' mesh has 1,521 wavevectors, and a listed mode's share of the heat is that of all its equivalent wavevectors together. The modes nearest Γ also stand for the longer waves that the mesh misses, so their shares, and those of the lowest frequencies, depend on the mesh.", "Tunnelling between branches is in the conductivity, and is left out of the shares of the heat and of the medians.", "Wavevectors q are in the reciprocal axes of the conventional cell.", "The vibrations are calculated without spin–orbit coupling, which can shift them with such heavy atoms.", "The remaining notes are on the crystal's structure and ground state.", "Without spin–orbit coupling, the gap in r²SCAN of a compound of Pb, Bi or Po can be far wider than the real one, as it is in PbTe and Bi₂Te₃.", "With spin–orbit coupling a gap in r²SCAN is usually too narrow, so it needn't be nearer the real one than the gap without."], "caution": "Some of these results are doubtful; see the notes after them.", "structure": {"cell": {"a": 4.812, "c": 25.77}, "sites": [["Li", "6c", 0, 0, 0.1366], ["Li", "6c", 0, 0, 0.4286], ["Sr", "3a", 0, 0, 0], ["Bi", "6c", 0, 0, 0.2488]], "relaxed_in": "r²SCAN", "starting_structure": "a calculated one, made by putting other elements into a structure from the Materials Project or the Crystallography Open Database and relaxing it with the learned potential PET-OMat"}, "values": {"conductivity_W_per_m_K": 2.3, "conductivity_by_axis_W_per_m_K": {"a": 2.7, "b": 2.7, "c": 1.6}, "isotopically_pure_conductivity_W_per_m_K": 2.3, "conductivity_in_100_nm_grains_W_per_m_K": 1.6, "conductivity_by_axis_within_one_100_nm_grain_W_per_m_K": {"a": 2.0, "b": 2.0, "c": 1.0}, "frequency_below_which_heat_is_carried_in_100_nm_grains_cm-1": {"50%": 45, "90%": 78}, "percent_of_heat_by_the_lowest_three_branches_in_100_nm_grains": 70, "lattice_thermal_diffusivity_mm2_per_s": 1.5, "isochoric_heat_capacity_MJ_per_m3_K": 1.54, "heat_carriers": {"median_free_path_nm": 33, "median_speed_km_per_s": 1.8, "median_lifetime_ps": 18, "percent_of_heat_capacity_that_carries_half_the_heat": 1.3}, "frequency_below_which_heat_is_carried_cm-1": {"50%": 38, "90%": 70}, "percent_of_heat_by_frequency_cm-1": {"0 to 20": 14, "20 to 30": 22, "30 to 40": 18, "40 to 50": 15, "50 to 60": 11, "60 to 70": 9, "70 to 80": 4, "80 to 90": 1, "90 to 100": 1, "over 100": 4}, "percent_of_heat_by_branch": {"1": 21, "2": 26, "3": 30, "4": 6, "5": 7, "6": 3, "7 to 21": 6}, "modes_that_carry_the_most_heat": [{"branch": 3, "at": "q = (1/13, 0, 0)", "equivalent_wavevectors": 6, "frequency_cm-1": 22, "speed_km_per_s": 3.5, "lifetime_ps": 37, "percent_of_heat": 3.9}, {"branch": 3, "at": "q = (0, 1/13, 1/3)", "equivalent_wavevectors": 6, "frequency_cm-1": 24, "speed_km_per_s": 3.2, "lifetime_ps": 42, "percent_of_heat": 2.9}, {"branch": 3, "at": "q = (0, 0, 1/3)", "equivalent_wavevectors": 2, "frequency_cm-1": 15, "speed_km_per_s": 3.3, "lifetime_ps": 130, "percent_of_heat": 2.7}, {"branch": 2, "at": "q = (1/13, 0, 1/3)", "equivalent_wavevectors": 6, "frequency_cm-1": 16, "speed_km_per_s": 2.2, "lifetime_ps": 80, "percent_of_heat": 2.7}, {"branch": 3, "at": "q = (1/13, 1/13, 1/3)", "equivalent_wavevectors": 12, "frequency_cm-1": 38, "speed_km_per_s": 2.9, "lifetime_ps": 26, "percent_of_heat": 2.4}, {"branch": 3, "at": "q = (1/13, 0, 1/3)", "equivalent_wavevectors": 6, "frequency_cm-1": 25, "speed_km_per_s": 3.2, "lifetime_ps": 29, "percent_of_heat": 2.1}, {"branch": 1, "at": "q = (1/13, 0, 1/3)", "equivalent_wavevectors": 6, "frequency_cm-1": 16, "speed_km_per_s": 2.1, "lifetime_ps": 61, "percent_of_heat": 1.8}, {"branch": 3, "at": "q = (1/13, 1/13, 0)", "equivalent_wavevectors": 6, "frequency_cm-1": 37, "speed_km_per_s": 3.0, "lifetime_ps": 34, "percent_of_heat": 1.8}], "heat_capacity_weighted_anharmonic_linewidth_percent_of_frequency": 3.2, "cubic_forces_at_classical_thermal_displacements_percent_of_harmonic": 22, "four_phonon_percent_of_heat_carrying_phonons_scattering": 10, "tunnelling_percent_of_conductivity": 4}, "ground_state": {"method": "r²SCAN", "program": "dft", "energy_above_hull_meV_per_atom": 0, "magnetic_order": "none"}, "notes_on_the_results": {"notes": ["The conductivity would be 12% higher without four-phonon scattering, and unchanged in the relaxation-time approximation.", "Our own correction for the longest sound waves, which phono3py's mesh samples poorly, gives 9% of the conductivity.", "The grains' walls are taken to scatter every phonon. The conductivity in grains includes 0.09 W/(m K) of tunnelling, which was calculated again with the walls' scattering added to the modes' widths. The values by axis within one grain include tunnelling.", "Tunnelling isn't calculated again for the mean values without four-phonon scattering and with one isotope of each element, but is held at 0.09 W/(m K).", "By the fitted force constants, the lowest optical mode at Γ is 49 cm⁻¹, moving the atoms mostly perpendicular to c, with 97% of its kinetic energy on Bi; and the lowest mode of the waves that double the cell, at q = (0, 0, 3/2), is 29 cm⁻¹, moving the atoms mostly perpendicular to c, with 77% of its kinetic energy on Bi and 21% on Sr. Under 40 cm⁻¹ the fit can be off by tens of cm⁻¹, and can hide a weak instability. A mode can be low because its atoms are heavy, so these shares needn't show which atom is held most loosely.", "A separate calculation of its harmonic spectrum, by frozen waves, found no imaginary mode at its own wavevectors."]}, "run_times": {"this_property": ["Drawing of randomly displaced supercells: 1 s on 4 vCPUs (Intel Xeon).", "r²SCAN single point, 110 runs: from 12 s (21 atoms, 16 k-points) to 38 s (35 atoms, 8 k-points) on 4 vCPUs (Intel Xeon), summing to 44 min.", "r²SCAN single point, 8 runs: from 9 s (28 atoms, 16 k-points) to 38 s (35 atoms, 30 k-points) on 16 vCPUs (Intel Xeon), summing to 2.2 min.", "r²SCAN DFPT permittivity and Born charges with their ground state (7 atoms, 196 k-points, 9×9×9 k-mesh for the density and further k-points of its own for the field's response): 46 s on 16 vCPUs (Intel Xeon).", "phono3py and FourPhonon, phonon Boltzmann transport with three-phonon scattering and randomly sampled four-phonon processes, after a fit of force constants to given forces (7 atoms, 1,521 three-phonon q-points): 3.8 min on 16 vCPUs (AMD EPYC).", "Together these used 4.7 vCPU-hours."]}}